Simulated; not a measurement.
{"formula": "MgMoO4", "space_group": "I4_1/amd", "property": "dielectric response", "method": {"name": "r²SCAN perturbation theory, at 0 K", "program": "dft"}, "notes": ["The indices and the reflectance, at normal incidence, hold well below the gap and above the vibrations, and the polarisability is by Clausius and Mossotti's relation. A single permittivity is a mean over directions, and the single index and the reflectance follow from the mean electronic permittivity. The principal indices are listed lowest first, and the birefringence is their spread.", "Tensors have x along a and y in the plane of a and b, and a Born tensor is that of the atom at its site's listed position, with a row for each direction of the field.", "The listed frequencies are harmonic, at Γ and transverse, with each degenerate set given once, and a negative one is imaginary. Stability away from Γ wasn't calculated.", "The remaining notes are on the crystal's structure and ground state.", "In a wide-gap oxide of Ti, V, Nb, Ta, Mo or W, the gap in r²SCAN is typically 0 to 15% below the measured edge of absorption, by our tests."], "caution": "The crystal's structure or ground state is in some doubt; see the notes after the results.", "values": {"static_permittivity": null, "electronic_permittivity": 3.38, "ionic_permittivity": null, "refractive_index": 1.84, "principal_refractive_indices": [1.825, 1.825, 1.868], "birefringence": 0.043, "reflectance_below_the_gap": 0.087, "electronic_polarisability_Å3_per_formula_unit": 7.93, "static_permittivity_tensor": null, "electronic_permittivity_tensor": [[3.33, 0, 0], [0, 3.33, 0], [0, 0, 3.49]], "born_charges_e": [{"site": "Mg", "mean": 2.78, "tensor": [[2.65, 0, 0], [0, 2.65, 0], [0, 0, 3.04]]}, {"site": "Mo", "mean": 3.8, "tensor": [[3.86, 0, 0], [0, 3.86, 0], [0, 0, 3.68]]}, {"site": "O", "mean": -1.64, "tensor": [[-0.88, 0, 0], [0, -2.37, -1.0], [0, -0.97, -1.68]]}], "infrared_active_frequencies_cm-1": [-46, 179, 287, 317, 338, 855, 857], "permittivity_that_each_adds": null, "other_optical_frequencies_cm-1": [-20, 93, 112, 119, 175, 204, 277, 286, 339, 371, 379, 380, 429, 825, 890, 956, 964], "highest_polar_longitudinal_frequency_cm-1": 973}, "measured": ["Measured on MgMoO4 (C2/m): refractive index 1.83 (powder, at 589 nm, middle principal value, grain immersion in white light).", "Measured on MgMoO4 (C2/m): refractive index 1.82 (powder, at 589 nm, least principal value, grain immersion in white light).", "Measured on MgMoO4 (C2/m): refractive index 1.84 (powder, at 589 nm, greatest principal value, grain immersion in white light)."], "structure": {"origin_choice": 2, "cell": {"a": 6.725, "c": 6.638}, "sites": [["Mg", "4a", 0, 0.75, 0.125], ["Mo", "4b", 0, 0.25, 0.375], ["O", "16h", 0, 0.0402, 0.2152]], "relaxed_in": "r²SCAN", "starting_structure": "a guess, made by putting other elements into a known structure and scaling its cell"}, "ground_state": {"method": "r²SCAN", "program": "dft", "energy_above_hull_meV_per_atom": 88, "magnetic_order": "none"}, "notes_on_the_results": {"notes": ["The static permittivity is too unsure to count as a result. A vibration at Γ is imaginary, at 46i cm⁻¹, so in r²SCAN the crystal would distort, unless zero-point motion or heat holds it. The ions' response holds only at a minimum. Moving the atoms along the vibration at 46i cm⁻¹ would lower the space group to I4_1md. From the electrons and the real vibrations alone, the static permittivity would be 7.12 in the plane of a and b and 4.35 along c, with a mean of 6.20. That leaves out a polar vibration that came out imaginary or at zero, so a real crystal's value may be far higher for a field along that vibration's dipole.", "The lowest optical vibration's kinetic energy is 65% Mg and 35% O, and the highest one's 100% O.", "The structure's symmetry forbids piezoelectricity.", "The remaining notes are on the crystal's structure and ground state.", "The crystal lies 88 meV per atom above another structure of this formula, a measured one (COD 2300504) in space group C2/m."], "on_the_method": {"known_error": "In our tests against measurements, in r²SCAN, electronic permittivities under 5, in transition metals' compounds, were typically 10% off (4 crystals)."}}, "run_times": {"this_property": ["r²SCAN DFPT Γ-point phonons, permittivity and Born charges with their ground state (12 atoms, 4×4×4 k-mesh, further k-points of its own for the field's response): 33 s on 16 vCPUs (Intel Xeon)."]}}